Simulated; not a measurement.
{"property": "capture of carriers at a defect's level", "host": "wurtzite GaN", "formula": "GaN", "space_group": "P6_3mc", "defect": "As on a site of N next to an interstitial N", "symbol": "As_N–N_i", "level": "(+1/0)", "method": "Every value is calculated by DFT, and not measured, in our plane-wave PAW DFT code. Each is under its method's name: the screened hybrid HSE06; DD-r²SCAN, which is r²SCAN with a share of 1/ε∞ = 0.184 of unscreened exact exchange; the middle-range hybrid HISS; or plain r²SCAN, whose gap is too narrow. The cell has 156 sites, on r²SCAN's lattice, with one mean-value k-point and smooth cutoffs centred on 480 eV (HSE06 and HISS) and 510 eV (DD-r²SCAN and r²SCAN). Each charge's start came from a search of many sites, shapes and spins in r²SCAN and HSE06, on an earlier build, or from further HSE06 relaxations that bettered it. HSE06 relaxed those starts. To find two states that a downhill path joins, one charge's structure is then given the other charge and relaxed. Each method relaxed both states at those spins, and followed each along the line through the minima, with closed shells kept unpolarised. Lower electronic states were searched for at both minima's structures, and not at the other points. The points take a looser SCF tolerance than the default, which moved a test's energy by under 0.2 meV. Where the carrier leaves its orbital on the defect, the difference of the two curves is extended as a straight line. Levels have Kumagai and Oba's correction (Phys. Rev. B 89, 195205), and count from that method's own band edges. The ions beyond the cell are added, as a second vibration that a point charge displaces, to the relaxation energies, Huang–Rhys factors, light, barriers and cross-sections. Cross-sections follow Alkauskas, Yan and Van de Walle (Phys. Rev. B 90, 075202), on each method's anharmonic curves. All take HSE06's electron–phonon coupling with the bands within 26 meV of the edge, uncorrected for the cell's charge, and a point charge's Sommerfeld factor at HSE06's harmonic mean mass. That analysis is by our own code. There is no spin–orbit coupling, dispersion term, vibrational entropy or narrowing of the gap by vibrations.", "lab_check": {"result": "This kind missed most of the marks that were set before it was compared with measurements. Only its levels passed. The figures are HSE06's, mostly for Si, Ge and GaN, and no gate oxide or silicon nitride was checked.", "levels": "Passed in HSE06 and DD-r²SCAN, and missed in the other two. 55 of 57 were found, and missed by 0.13 eV on average (10% of the gap), and by up to 0.67. DD-r²SCAN's missed by 0.13, HISS's by 0.18 and r²SCAN's by 0.28. Differences within a host missed by 0.14 eV, which is 90% of their mean size, though those over 0.2 eV had the right sign in 93% of pairs. The only three in oxides (Ga₂O₃ and ZnO) were all about 0.4 eV too shallow (34 to 71% of their depth). HSE06's gaps of GaN and AlN are 8% too narrow, and the other hybrids' 5 to 16% too wide. Oxides' gaps may be further off.", "relaxation_energies": "Missed. 20 were too large by 0.17 eV on average (53% of the measured mean), as an offset and not a factor, and the other hybrids' were larger still. In GaN about 0.07 eV of that comes from how the measured ones are defined. Changes within a host were good to 28%, and those over 0.1 eV had the right sign in 96% of pairs. Ten phonon energies were 37% too low, largely as they leave out the ions beyond the cell.", "light": "Missed. All 16 energies were too low, by 0.45 eV on average (17%; DD-r²SCAN's missed by 12% and HISS's by 11%) and by up to 1.3 in ZnO, though changes over 0.2 eV within a host all had the right sign. Ten widths in GaN were within 11% on average, but their order was unreliable.", "cross_sections": "Missed badly. 30 of 44 got a value. The 16 that release under three times their relaxation energy were off by a median factor of 10, and by up to 10⁵. The other 14 were off by a median factor of about 6,000, and by up to 10¹⁰ or more, nearly all too low, as were all 7 at attractive centres.", "barriers": "Missed. The cross-sections' own had a value for only 11, which missed by 0.02 eV on average, or as much as their size. Of the 16 classical barriers on the curves, 8 were under 0.1 eV, and the rest were 0.12 to 2.3 eV. So a high barrier or a small cross-section here doesn't show that the real capture is slow."}, "known_error": "A random sample, of 69 levels of 25 defects, was repeated in HSE06 in a cell about twice as large, at one k-point. In gaps over 2 eV the levels moved by 0.3% of the gap on average, the relaxation energies by 1.5% of their mean and the barriers by 5% of theirs. In narrower gaps those were 1.3%, 7% and 27%, the last mostly in a few cases. Cross-sections typically moved under twofold, but at worst by over 10⁵ (in Ge). By the later, fuller set of those repeats, about one in nine distances between the minima, and one in seven Huang–Rhys factors, moved by 10% or more. Searching 26 crossings in all coordinates changed their barriers by about 20% of their mean, and lowered 5 by over 0.1 eV. In a small cell, VASP's HSE06 repeated 172 sums of the two relaxation energies to 0.3% of their mean in the wider gaps, and to 0.5% in the narrower. In one more it ended in another electronic state, and was 55% higher. A barrier that rests on an extended curve is rough. Searching 61 defects again, with three times the random moves, found a lower state at 7 of their 183 stable charges (4%).", "definitions": "Q is the mass-weighted distance along the straight line from the higher charge's minimum (x = 0) to the lower's (x = 1). A charge's relaxation energy is its energy at the other's structure above its own minimum. Its phonon energy is from the cell's curvature along Q about that minimum, and its Huang–Rhys factor counts the phonons in its relaxation. A barrier on the curves is the least classical energy at which the two states meet, with the carrier at its band's edge. Tunnelling or a crossing off the line can make a real activation energy far lower, and a repulsive centre's field adds to it. Marcus's is (released − λ)²/4λ, for the mean relaxation energy λ, where the two are within twofold. A capture is inverted if it releases more than the final charge's relaxation energy. Light's energies are vertical ones, between the level and that band's edge. They're given where they lie in the gap and both charges keep the carrier on the defect, and don't show that it glows. A width is at half height, for a Gaussian. It takes one vibration along the line for all those in the cell, and so is narrower than they would give wherever soft and stiff ones both take part. A cross-section is for direct capture by many phonons alone, into one final structure, and is the coefficient over √(3kT/m), with the density-of-states mass. It leaves out capture through excited or hydrogen-like states, other vibrations, Auger capture and light, so a real one can be far larger. The carrier is taken to be in its band, though many oxides trap holes by themselves. A host's atom between the sites, with an empty site beside it, has sometimes just swung aside by about 1 Å, with its bonds whole. A small v is a vacancy.", "notes_with_values_in_HSE06_unless_they_name_another_method": ["Some of these results are doubtful; see the notes after them."], "band_gap_eV": {"HSE06": 3.21, "DD-r²SCAN": 3.69, "HISS": 4.06, "r²SCAN": 2.36}, "level_above_valence_band_eV": {"HSE06": 1.92, "DD-r²SCAN": 2.21, "HISS": 2.3, "r²SCAN": 1.41}, "distance_between_the_minima_u½Å": {"HSE06": 1.92, "DD-r²SCAN": 1.9, "HISS": 1.89, "r²SCAN": 1.88}, "longest_move_of_an_atom_Å": {"HSE06": 0.11, "DD-r²SCAN": 0.11, "HISS": 0.11, "r²SCAN": 0.1}, "part_of_each_relaxation_energy_from_ions_beyond_the_cell_eV": 0.14, "states": [{"charge": 1, "net_spin_μB": 2, "structure_in_HSE06": "One As lies on a 4-fold site of N, with 4 Ga at 2.24 to 2.28 Å. One N lies 0.65 Å from a 4-fold site of N, with 1 N at 1.25 Å and 2 Ga at 1.92 to 1.94 Å. Those two atoms are 3.30 Å apart. Of the host's other atoms, these have drawn apart: N–Ga from 1.95 to 2.69 Å and N–Ga from 1.95 to 2.75 Å.", "relaxation_energy_eV": {"HSE06": 0.77, "DD-r²SCAN": 0.78, "HISS": 0.82, "r²SCAN": 0.7}, "phonon_energy_meV": {"HSE06": 37, "DD-r²SCAN": 38, "HISS": 39, "r²SCAN": 36}, "Huang_Rhys_factor": {"HSE06": 18.0, "DD-r²SCAN": 18.0, "HISS": 19.0, "r²SCAN": 17.0}}, {"charge": 0, "net_spin_μB": 1, "structure_in_HSE06": "One As lies on a 4-fold site of N, with 4 Ga at 2.25 to 2.28 Å. One N lies 0.68 Å from a 4-fold site of N, with 1 N at 1.32 Å and 2 Ga at 1.84 to 1.86 Å. Those two atoms are 3.29 Å apart. Of the host's other atoms, these have drawn apart: N–Ga from 1.95 to 2.70 Å and N–Ga from 1.95 to 2.69 Å.", "relaxation_energy_eV": {"HSE06": 0.79, "DD-r²SCAN": 0.79, "HISS": 0.84, "r²SCAN": 0.72}, "phonon_energy_meV": {"HSE06": 39, "DD-r²SCAN": 40, "HISS": 42, "r²SCAN": 38}, "Huang_Rhys_factor": {"HSE06": 18.0, "DD-r²SCAN": 18.0, "HISS": 18.0, "r²SCAN": 17.0}}], "electron_capture": {"reaction": "As_N–N_i(+1) + e⁻ → As_N–N_i(0)", "centre": "attractive", "energy_released_eV": {"HSE06": 1.3, "DD-r²SCAN": 1.48, "HISS": 1.76, "r²SCAN": 0.96}, "barrier_rests_on_an_extended_curve_in": "HSE06, HISS and r²SCAN", "barrier_on_the_curves_eV": {"HSE06": 0.09, "r²SCAN": 0.02}, "Marcus's_barrier_eV": {"HSE06": 0.09, "DD-r²SCAN": 0.16, "HISS": 0.26, "r²SCAN": 0.02}, "emitted_light_eV": {"HSE06": 0.51, "DD-r²SCAN": 0.7, "HISS": 0.92, "r²SCAN": 0.23}, "its_width_at_0_K_eV": {"DD-r²SCAN": 0.44, "HISS": 0.46}, "absorbed_light_that_frees_the_carrier_eV": {"HSE06": 2.06, "DD-r²SCAN": 2.26, "HISS": 2.58, "r²SCAN": 1.66}, "doubts_on_the_cross_section": "With the coupling at As_N–N_i(+1) instead, HSE06 gives 8.3e-16 cm². An attractive centre often captures much faster through its hydrogen-like states.", "direct_multiphonon_cross_section_at_300_K_cm²": {"HSE06": 6.4e-17, "DD-r²SCAN": 8.4e-18, "HISS": 7.6e-19, "r²SCAN": 3.1e-16}, "its_range_among_the_hybrids_in_decades": 1.9, "in_HSE06": {"coupling_eV_per_u½Å": 0.0038, "coupling_taken_at": "As_N–N_i(0)", "Sommerfeld_factor_at_300_K": 7.4, "coefficient_at_300_K_cm³_per_s": 1.7e-09, "cross_section_cm²": {"150 K": 7.7e-17, "450 K": 6.5e-17}, "its_activation_energy_near_300_K_eV": 0.0}}, "hole_capture": {"reaction": "As_N–N_i(0) + h⁺ → As_N–N_i(+1)", "centre": "neutral", "energy_released_eV": {"HSE06": 1.92, "DD-r²SCAN": 2.21, "HISS": 2.3, "r²SCAN": 1.41}, "Marcus's_barrier_eV": {"HSE06": 0.42, "DD-r²SCAN": 0.65, "HISS": 0.65, "r²SCAN": 0.17}, "emitted_light_eV": {"HSE06": 1.15, "DD-r²SCAN": 1.43, "HISS": 1.48, "r²SCAN": 0.71}, "its_width_at_0_K_eV": {"HSE06": 0.44, "DD-r²SCAN": 0.45, "HISS": 0.47, "r²SCAN": 0.42}, "absorbed_light_that_frees_the_carrier_eV": {"HSE06": 2.71, "DD-r²SCAN": 2.99, "HISS": 3.14, "r²SCAN": 2.13}, "direct_multiphonon_cross_section_at_300_K_cm²": {"HSE06": 9e-22, "DD-r²SCAN": 9.8e-24, "HISS": 7.6e-24, "r²SCAN": 2.7e-19}, "its_range_among_the_hybrids_in_decades": 2.1, "in_HSE06": {"coupling_eV_per_u½Å": 0.0014, "coupling_taken_at": "As_N–N_i(+1)", "Sommerfeld_factor_at_300_K": 1.0, "coefficient_at_300_K_cm³_per_s": 9.1e-15, "cross_section_cm²": {"150 K": 2.8e-22, "450 K": 3.7e-21}, "its_activation_energy_near_300_K_eV": 0.08}}, "agreement_between_methods": {"the_level_lies": {"in the gap's upper half": "HSE06, DD-r²SCAN, HISS and r²SCAN"}, "the_lower_barrier_on_the_curves_is": {"the electron's": "HSE06, DD-r²SCAN, HISS and r²SCAN"}, "the_electron's_capture_is": {"inverted": "HSE06, DD-r²SCAN, HISS and r²SCAN"}, "the_hole's_capture_is": {"inverted": "HSE06, DD-r²SCAN, HISS and r²SCAN"}, "range_of_λ_among_the_hybrids_as_percent_of_its_mean": 7}, "atoms_in_HSE06": {"orbital_that_takes_the_carrier": "By Löwdin's projections at x = 0.5 and one k-point, which can make like atoms differ, it has 42% on N2 (mostly p) and 29% on N1 (mostly p), and 2% on the half of the atoms that is furthest from the defect.", "bonds_and_near_distances_that_change_most_Å_from_+1_to_0": ["N2–Ga7 1.974 → 1.873", "N2–Ga6 1.964 → 1.872", "Ga2–N1 1.936 → 1.858", "N1–Ga1 1.916 → 1.844", "N2–N1 1.251 → 1.321", "N3–Ga7 1.904 → 1.942"], "columns": "atom | place at x = 0, in Å from the defect's middle | move to x = 1, in Å | moments at x = 0 and 1, in μB | Bader charges likewise", "nearest_atoms": ["N1 | -1.05 -1.25 0.19 | -0.03 0.00 0.01 | 0.70 0.38 | -0.70 -0.93", "As1 | 1.05 1.25 -0.19 | -0.01 -0.01 0.02 | 0.01 0.00 | -1.02 -1.02", "N2 | -0.10 -1.65 -0.52 | 0.00 -0.08 -0.02 | 0.74 0.34 | -0.65 -0.92", "Ga1 | -2.46 -2.48 0.63 | 0.01 0.05 -0.06 | 0.06 0.03 | 1.70 1.69", "Ga2 | -0.87 0.59 0.76 | 0.01 -0.09 0.03 | 0.07 0.03 | 1.48 1.49", "Ga3 | 2.92 0.25 0.61 | 0.01 0.01 -0.01 | 0.00 0.00 | 1.51 1.50", "Ga4 | 1.07 1.33 -2.46 | -0.01 -0.02 0.02 | 0.00 0.00 | 1.53 1.52", "Ga5 | 1.07 3.40 0.58 | 0.00 -0.01 0.00 | 0.00 0.00 | 1.49 1.48", "Ga6 | 1.34 -2.47 0.52 | -0.03 0.07 -0.04 | 0.07 0.03 | 1.70 1.70", "Ga7 | -0.45 -1.45 -2.45 | -0.01 -0.06 0.08 | 0.07 0.04 | 1.71 1.71", "N3 | -0.57 0.41 -2.88 | 0.00 -0.04 0.01 | 0.01 0.01 | -1.68 -1.68"]}, "curves_in_HSE06": {"columns": "x | Q in u½Å | the cell's energy in eV above its own minimum, of As_N–N_i(+1) | of As_N–N_i(0). Brackets mark a point that the curve leaves out, as one charge's electrons are changing their state there or before it, and a dash one that wasn't obtained.", "points": ["-2.08 | -3.99 | 2.592 | –", "-1.52 | -2.91 | 1.396 | –", "-0.99 | -1.90 | 0.597 | –", "-0.47 | -0.91 | 0.139 | (1.303)", "0.00 | 0.00 | 0.000 | 0.646", "0.25 | 0.48 | 0.039 | 0.373", "0.50 | 0.96 | 0.155 | 0.168", "0.75 | 1.44 | 0.350 | 0.043", "1.00 | 1.92 | 0.622 | 0.000", "1.46 | 2.80 | 1.318 | 0.144", "1.93 | 3.70 | 2.296 | 0.605", "2.40 | 4.61 | (3.297) | 1.405", "2.90 | 5.56 | – | 2.605"]}, "host_crystal": {"primitive_cell_Å": ["3.1839 0.0000 0.0000", "-1.5920 2.7574 0.0000", "0.0000 0.0000 5.1846"], "supercell_matrix": [[3, -1, 1], [-2, -3, 2], [1, -2, -2]], "nearest_image_Å": 12.6, "means_over_directions_in_r²SCAN": {"optical_permittivity": 5.43, "static_permittivity": 9.95, "mean_longitudinal_optical_phonon_meV": 91}, "masses_of_one_band_and_valley_in_HSE06": {"electron": {"density_of_states": 0.2, "harmonic_mean": 0.2}, "hole": {"density_of_states": 1.4, "harmonic_mean": 0.51}}}, "notes_on_the_results": {"notes_with_values_in_HSE06_unless_they_name_another_method": ["This As_N–N_i(0) lies 0.36 eV above the lowest that was found at that charge, and so is metastable. The level between the two charges' lowest states is at 1.56 eV from the valence band's edge."]}, "run_times": ["HSE06 relaxation and search for lower electronic states in our DFT code, 4 runs (157 atoms): 22 to 30 s each on one H100.", "HSE06 in our DFT code: both charges' relaxations, the points of both curves, and the searches for lower electronic states (157 atoms): 211 s on one H100.", "HSE06 relaxation of the perfect supercell, and band edges in the primitive cell, in our DFT code (156 atoms): 19 s on one H200.", "HSE06 electron–phonon couplings with the band edges in our DFT code (157 atoms): 161 s on one H100.", "DD-r²SCAN in our DFT code: both charges' relaxations, the points of both curves, and the searches for lower electronic states (157 atoms): 266 s on one H100.", "DD-r²SCAN relaxation of the perfect supercell, and band edges in the primitive cell, in our DFT code (156 atoms): 17 s on one H200.", "HISS in our DFT code: both charges' relaxations, the points of both curves, and the searches for lower electronic states (157 atoms): 278 s on one H100.", "HISS relaxation of the perfect supercell, and band edges in the primitive cell, in our DFT code (156 atoms): 28 s on one H200.", "r²SCAN in our DFT code: both charges' relaxations, the points of both curves, and the searches for lower electronic states (157 atoms): 1,365 s on 32 vCPUs (AMD EPYC 9755).", "r²SCAN relaxation of the perfect supercell, and band edges in the primitive cell, in our DFT code (156 atoms): 12 s on one H200."]}